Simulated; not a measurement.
{"formula": "Ni8Pt3Ga", "space_group": "Cm", "property": "plasma frequency and Fermi velocity", "method": {"name": "r²SCAN", "program": "The DFT code and BoltzTraP2 26.3.1", "known_error": "In our tests on 28 metals, its plasma frequencies missed the measured ones by 13% in the median and were mostly too high, most of all in the magnets Fe and FeSn, at 1.7 and 2.6 times the measured."}, "notes": ["BoltzTraP2 interpolated the bands from 1009 irreducible k-points. The sums over the Fermi surface are at 300 K, without spin–orbit coupling. The plasma frequency is Drude's, unscreened. All electrons are taken to have one mean free path λ, which isn't calculated. Correlations that make electrons heavier are left out.", "These are the figures of the magnetic order that is given, and can change much with that order.", "The remaining notes are on the crystal's structure and ground state.", "r²SCAN can give a metal moments that are too large, or that the real one lacks, and can choose the wrong order."], "structure": {"cell": {"a": 13.402, "b": 2.669, "c": 8.734, "beta": 110.98}, "sites": [["Ni", "2a", 0, 0, 0], ["Ni", "2a", -0.0001, 0, 0.5134], ["Ni", "2a", 0.1609, 0, 0.4226], ["Ni", "2a", 0.1652, 0, 0.9333], ["Ni", "2a", 0.3392, 0, 0.8539], ["Ni", "2a", 0.4985, 0, 0.764], ["Ni", "2a", 0.6604, 0, 0.1641], ["Ni", "2a", 0.8248, 0, 0.0817], ["Pt", "2a", 0.3258, 0, 0.3467], ["Pt", "2a", 0.4953, 0, 0.2465], ["Pt", "2a", 0.6667, 0, 0.6831], ["Ga", "2a", 0.8367, 0, 0.6069]], "relaxed_in": "r²SCAN", "starting_structure": "a calculated one from the Alexandria database"}, "values": {"plasma_frequency_eV": 4.43, "rms_fermi_velocity_1e5_m_per_s": 3.37, "resistivity_times_mean_free_path_1e-16_ohm_m2": 10.7, "lowest_plasma_frequency_eV": 3.89, "highest_plasma_frequency_eV": 5.25, "resistivity_times_mean_free_path_along_best_axis_1e-16_ohm_m2": 7.04, "resistivity_times_mean_free_path_along_worst_axis_1e-16_ohm_m2": 15.0, "spin_polarisation_of_current_percent": 46}, "ground_state": {"method": "r²SCAN", "program": "dft", "energy_above_hull_meV_per_atom": 67, "magnetic_order": "ferromagnetic"}, "notes_on_the_results": {"notes": ["The plasma frequency is 5.25 eV along b, 4.02 at 11° from the normal to the ab plane and 3.89 at 11° from a, with a root mean square of 4.43.", "The resistivity times λ is 7.04 × 10⁻¹⁶ Ω m² along b, 14.1 at 14° from [101] and 15.0 at 12° from [10−1], with a harmonic mean of 10.7.", "The mean plasma frequency is 3.79 eV for the majority spin and 2.30 eV for the minority spin, which add in squares. In these sums the two spins have 0.16 and 0.64 states per eV and atom, with root-mean-square velocities of 6.44 and 1.95 × 10⁵ m/s. With one relaxation time, the current's spin polarisation is 46%, in favour of the majority spin."]}, "run_times": {"this_property": ["r²SCAN single point with band energies, 8 runs (12 atoms, 756 k-points, spin-polarised): from 60 s (bands at 148 k-points) to 4.0 min (bands at 320 k-points) on 16 vCPUs, summing to 19 min.", "BoltzTraP2, band interpolation and Boltzmann transport, 3 runs (12 atoms): from 16 s (28 bands, 148 irreducible k-points) to 23 s (30 bands, 1,009 irreducible k-points) on 4 vCPUs (Intel Xeon), summing to 61 s.", "Together these used 5.1 vCPU-hours."]}}